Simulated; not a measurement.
{"formula": "Gd3BiO7", "space_group": "P-1", "property": "dielectric response", "method": {"name": "r²SCAN finite displacements for the vibrations and the Born charges, by forces and Berry phases, and HSE06 perturbation theory for the electronic permittivity, at 0 K, in its magnetic order", "program": "dft", "known_error": "In our tests of this method on magnetic insulators in which HSE06 gave a value, most of them with a U, the electronic permittivity was typically 5% from the measured one (12 crystals, whose mean errors reached 10%), and the static one typically 7% (15, many measured at room temperature, whose mean errors reached 21%)."}, "notes": ["The indices and the reflectance, at normal incidence, hold well below the gap and above the vibrations, and the polarisability is by Clausius and Mossotti's relation. A single permittivity is a mean over directions, and the single index and the reflectance follow from the mean electronic permittivity. The principal indices are listed lowest first, and the birefringence is their spread.", "Tensors have x along a and y in the plane of a and b, and a Born tensor is that of the atom at its site's listed position, with a row for each direction of the field. An element's sites are numbered in the structure's order.", "The listed frequencies are harmonic, at Γ and transverse, with each degenerate set given once. Stability away from Γ wasn't calculated.", "The values leave out spin–orbit coupling.", "The remaining notes are on the crystal's structure and ground state.", "The gap in r²SCAN is typically 20 to 30% too narrow, by our tests.", "r²SCAN can choose the wrong magnetic order, or give one to a crystal that really has none."], "caution": "Some of these results are doubtful; see the notes after them.", "values": {"static_permittivity": 18.1, "electronic_permittivity": 4.32, "ionic_permittivity": 13.8, "refractive_index": 2.08, "principal_refractive_indices": [2.058, 2.07, 2.11], "birefringence": 0.052, "reflectance_below_the_gap": 0.123, "electronic_polarisability_Å3_per_formula_unit": 19.8, "static_permittivity_tensor": [[15.7, 0.2, 0.8], [0.2, 17.9, 1.0], [0.8, 1.0, 20.8]], "electronic_permittivity_tensor": [[4.33, 0.08, -0.02], [0.08, 4.4, 0.01], [-0.02, 0.01, 4.25]], "born_charges_e": [{"site": "Gd1", "mean": 3.96, "tensor": [[4.06, 0.37, -0.05], [0.32, 3.99, 0.09], [-0.03, 0.09, 3.84]]}, {"site": "Gd2", "mean": 4.01, "tensor": [[3.9, 0.08, -0.11], [-0.21, 3.86, 0.15], [-0.03, 0.11, 4.26]]}, {"site": "Gd3", "mean": 4.0, "tensor": [[3.92, -0.46, 0.15], [-0.21, 4.24, -0.14], [0.05, -0.15, 3.86]]}, {"site": "Bi1", "mean": 4.84, "tensor": [[4.83, 0.35, 0.18], [0.5, 4.46, 0.21], [0.78, -0.38, 5.24]]}, {"site": "Bi2", "mean": 4.78, "tensor": [[4.65, 0.16, -0.34], [-0.09, 4.95, 0.02], [-0.85, 0.52, 4.75]]}, {"site": "O1", "mean": -2.36, "tensor": [[-2.18, 0.11, -0.2], [0, -2.56, 0.34], [-0.12, 0.48, -2.33]]}, {"site": "O2", "mean": -2.23, "tensor": [[-2.0, 0.27, 0.12], [0.14, -2.78, -0.14], [0.1, -0.19, -1.92]]}, {"site": "O3", "mean": -2.27, "tensor": [[-2.01, 0.09, -0.04], [0.16, -1.8, -0.37], [-0.05, -0.38, -3.0]]}, {"site": "O4", "mean": -2.24, "tensor": [[-2.69, -0.17, -0.13], [-0.19, -1.88, -0.05], [-0.31, -0.13, -2.13]]}, {"site": "O5", "mean": -2.33, "tensor": [[-2.74, -0.09, 0.22], [-0.04, -2.05, -0.1], [0.38, -0.02, -2.21]]}, {"site": "O6", "mean": -2.64, "tensor": [[-2.34, -0.25, 0.05], [-0.14, -2.88, 0.08], [0.11, 0, -2.7]]}, {"site": "O7", "mean": -2.71, "tensor": [[-2.66, -0.21, 0.07], [-0.01, -2.83, 0.03], [-0.07, 0.13, -2.65]]}], "infrared_active_frequencies_cm-1": [71, 84, 97, 105, 106, 122, 136, 142, 154, 170, 179, 189, 223, 236, 258, 270, 285, 292, 299, 325, 334, 338, 362, 371, 413, 420, 473, 502, 529, 552, 583, 599, 613], "permittivity_that_each_adds": [1.33, 0.45, 0.08, 0.54, 0.05, 0.23, 0.45, 0.32, 0.24, 0.11, 0.44, 0.94, 1.1, 0.87, 0.63, 0.17, 1.92, 0.62, 0.71, 0.74, 0.05, 0.06, 0.61, 0.27, 0.18, 0.23, 0.07, 0.08, 0.07, 0.06, 0.07, 0.08, 0.04], "other_optical_frequencies_cm-1": [84, 88, 113, 117, 123, 132, 153, 168, 173, 195, 213, 239, 249, 279, 311, 326, 336, 345, 359, 369, 395, 415, 423, 470, 504, 540, 571, 610, 643, 666], "highest_polar_longitudinal_frequency_cm-1": 648}, "structure": {"cell": {"a": 6.574, "b": 6.569, "c": 7.738, "alpha": 73.08, "beta": 89.76, "gamma": 81.45}, "sites": [["Gd", "2i", 0.2626, 0.479, 0.3856], ["Gd", "2i", 0.2689, 0.4638, 0.8824], ["Gd", "2i", 0.4617, 0.9953, 0.252], ["Bi", "1a", 0, 0, 0], ["Bi", "1b", 0, 0, 0.5], ["O", "2i", 0.0691, 0.6571, 0.6189], ["O", "2i", 0.0745, 0.6729, 0.039], ["O", "2i", 0.1161, 0.9063, 0.2742], ["O", "2i", 0.294, 0.0714, 0.514], ["O", "2i", 0.2974, 0.0744, 0.9521], ["O", "2i", 0.4427, 0.354, 0.1672], ["O", "2i", 0.4532, 0.3631, 0.6545]], "relaxed_in": "r²SCAN", "starting_structure": "a guess, made by putting other elements into another crystal's structure, and relaxing or resizing it with learned potentials"}, "ground_state": {"method": "r²SCAN", "program": "dft", "energy_above_hull_meV_per_atom": 0, "magnetic_order": "antiferromagnetic", "kind_of_order_is_decided_in_this_method": false}, "notes_on_the_results": {"notes": ["Perturbation theory here doesn't take r²SCAN with spin, so the electronic permittivity is HSE06's, on the same structure. The field's k-mesh was a little too coarse. So HSE06's response is corrected by half of the change that PBEsol shows from that mesh to a converged one, since HSE06's electronic permittivity changed by about that share in our tests. Uncorrected, the mean electronic permittivity is 4.27.", "Of the 13.8 that the ions add to the mean permittivity, 1.92 comes from the vibration at 285 cm⁻¹ (kinetic energy 89% O) and 1.33 from that at 71 cm⁻¹ (54% Gd, 33% Bi and 13% O). The polar vibrations' mean frequency, weighted by what each adds and taken over inverse squares, is 151 cm⁻¹.", "The lowest optical vibration's kinetic energy is 54% Gd, 33% Bi and 13% O, and the highest one's 100% O.", "The structure's symmetry forbids piezoelectricity.", "For comparison, the crystal was relaxed again and calculated wholly in PBEsol. Its volume there is 1.5% smaller. That gives a mean electronic permittivity of 5.49 and a static one of 20.0, with the lowest vibration at 68 cm⁻¹. That relaxation, and any run in PBEsol with phonons or Berry phases, count in this record's times, but not in its values.", "The remaining notes are on the crystal's structure and ground state.", "An estimate puts this formula's other structure higher. It rests on a stored DFT result in the DFT code's r²SCAN+rVV10, shifted by a fit to the scale of the DFT code's r²SCAN. Only the shift depends on a structure that a learned potential relaxed.", "The magnetic order is undecided, since the lowest states are too close to rank with confidence."]}, "run_times": {"this_property": ["r²SCAN finite-difference Γ-point phonons with their ground state (22 atoms, 48 k-points, spin-polarised): 60 min on 16 vCPUs (AMD EPYC).", "r²SCAN single point with Berry-phase polarisation, 68 runs (22 atoms, 100 k-points, spin-polarised): 2.1 to 72 min each on 16 vCPUs, summing to 5.9 h.", "r²SCAN single point with Berry-phase polarisation, with its SCF unconverged, 2 runs (22 atoms, 100 k-points, spin-polarised): 61 to 80 min each on 16 vCPUs (AMD EPYC).", "HSE06 single point (22 atoms, 18 k-points, spin-polarised): 4.9 min on 16 vCPUs (AMD EPYC).", "HSE06 DFPT permittivity and Born charges with their ground state (22 atoms, 18 k-points, spin-polarised): 15 min on 32 vCPUs (AMD EPYC).", "PBEsol single point (22 atoms, 36 k-points, spin-polarised): 74 s on 4 vCPUs (AMD EPYC).", "PBEsol single point, 2 runs (22 atoms, 140 k-points, spin-polarised): 79 s to 3.0 min each on 16 vCPUs.", "PBEsol single point with band energies, 5 runs (22 atoms, 140 k-points, spin-polarised): from 1.8 min (bands at 15 k-points) to 3.7 min (bands at 29 k-points) on 16 vCPUs (AMD EPYC), summing to 13 min.", "PBEsol DFPT permittivity and Born charges with their ground state, 2 runs (22 atoms, spin-polarised): 2.3 min (18 k-points) and 9.6 min (75 k-points, 144-point k-mesh for the field's response in a reduced basis) on 16 vCPUs (AMD EPYC).", "PBEsol relaxation (22 atoms, 36 k-points, spin-polarised, 7 steps): 87 s on 16 vCPUs (AMD EPYC).", "PBEsol DFPT Γ-point phonons, permittivity and Born charges with their ground state (22 atoms, 80 k-points, 360-point k-mesh for the field's response in a reduced basis, spin-polarised): 61 min on 32 vCPUs (AMD EPYC).", "Together these used 198 vCPU-hours."]}}